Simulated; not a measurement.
{"formula": "HfNb5Mo4", "space_group": "P4/mmm", "property": "optical response and colour of a metal", "method": {"name": "r²SCAN", "program": "dft", "known_error": "In our tests on 21 metals, its reflectance near 633 nm missed the measured one by 4 percentage points in the median, but by 19 to 28 in copper, TiN and AuAl₂, and in an earlier test by 38 in VN."}, "notes": ["The spectrum is that of independent particles, without local fields or spin–orbit coupling. The free electrons' damping isn't calculated, but taken as 0.1 eV. The transitions between bands are smeared by 0.1 eV, and their lifetimes, which would smooth peaks and dips, are left out.", "A reflectance is a flat surface's at normal incidence, and the colour is that of its mirror reflection in daylight. They and ε are means over polarisations. The film is free-standing and has that mean ε, and the sunlight is AM1.5G. The sphere is far smaller than the wavelength, and a value for a range is a mean over photon energy.", "The lowest plasmon is taken as the first energy at which ε₁ rises through zero with an ε₂ under 2, or under 5 if that zero is sharp. The strongest peak of energy loss can lie far higher. Over 8 eV ε₁ often grazes zero, so the plasmon can be many eV wide, and another zero could have counted. Its energy hasn't been tested against measurement."], "values": {"unscreened_plasma_energy_of_free_electrons_eV": 5.87, "least_unscreened_plasma_energy_over_polarisations_eV": 4.32, "polarisation_of_plasmon_and_onset": "across c", "lowest_plasmon_eV": 11.23, "interband_onset_eV": null, "reflectance_percent": {"450 nm": 58, "550 nm": 59, "633 nm": 59, "650 nm": 59}, "permittivity_at_633_nm": {"ε1": -2.2, "ε2": 26}, "interband_ε2": {"0.5 eV": 122, "0.75 eV": 79, "1 eV": 47, "1.25 eV": 29, "1.5 eV": 25, "2 eV": 26, "3 eV": 19, "5 eV": 20}, "plasmonic_quality_−ε1/ε2_at_633_nm": 0.08, "colour_CIELAB": {"L*": 81, "a*": 0, "b*": 2, "C*": 2}, "sunlight_absorbed_by_an_opaque_piece_percent": 33, "daylight_through_a_10_nm_film_percent": 17, "width_of_hyperbolic_range_eV": 0.0, "absorption_of_a_small_sphere_in_water_um2_per_um3": {"400 to 700 nm": 12, "700 to 1350 nm": 4.0}, "mean_interband_ε2_from_800_to_2500_nm": 54}, "structure": {"cell": {"a": 3.236, "c": 16.535}, "sites": [["Hf", "1a", 0, 0, 0], ["Nb", "1d", 0.5, 0.5, 0.5], ["Nb", "2h", 0.5, 0.5, 0.1161], ["Nb", "2h", 0.5, 0.5, 0.3066], ["Mo", "2g", 0, 0, 0.2074], ["Mo", "2g", 0, 0, 0.4033]], "relaxed_in": "r²SCAN", "starting_structure": "a calculated one from the Alexandria database"}, "ground_state": {"method": "r²SCAN", "program": "dft", "energy_above_hull_meV_per_atom": 38, "magnetic_order": "none"}, "notes_on_the_results": {"notes": ["The free electrons' plasma energy is 5.87 eV (6.5 across c and 4.3 along c). The plasmon is given for light polarised across c, where the crystal conducts best. That polarisation's ε₁ first rises through zero at 3.43 eV, but with an ε₂ of 18 that is too damped to count as a plasmon. The lowest zero that is sharp, or has little loss, is the plasmon at 11.23 eV.", "Up to 8 eV, the mean ε₂ of the transitions between bands has a local peak of 22 at 4.1 eV. For light polarised across c, the ε₂ of the transitions between bands is already over 1 at 0.3 eV, the lowest energy that is looked at, so no onset is given. A clear window, in which it stays under 1 just above the plasmon, is looked for only where the plasmon lies under 5 eV.", "The absorption of a small sphere of it in water has no strong, clear peak between 0.5 and 5 eV, but rises to 26 μm² per μm³ by 5 eV. The sphere's plasmon needs ε₁ near −3.5 and a small ε₂.", "From 3.30 eV to 3.43 eV, ε₁ is negative for one polarisation and positive for another, and that is the widest of several such stretches. But to count as hyperbolic it has to be larger in size than ε₂ in both, and no such range is 0.05 eV wide. Within that stretch it comes nearest at 3.37 eV, where ε is −0.45 + 18i across c and 0.51 + 17i along c."]}, "run_times": {"this_property": ["r²SCAN single point with independent-particle optics (10 atoms, 507 k-points, 179 bands, k·p interpolation between the k-points): 2.4 min on 4 vCPUs (AMD EPYC)."]}}